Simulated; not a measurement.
{"formula": "KF5", "space_group": "P-1", "property": "band gap under pressure", "method": {"name": "r²SCAN, from cells of slightly less and more volume with the shape and atoms relaxed, at 0 K", "program": "dft", "known_error": "In our tests of r²SCAN on nine mostly stiff crystals without moments, the gap's dE/d ln V was on average 1.0 eV from the measured one and its dE/dP 7 meV per GPa, though a soft crystal's error per GPa can be many times that."}, "notes": ["The remaining notes are on the crystal's structure and ground state.", "DFT overbinds the F₃⁻ ion. In our test of the free ion, F⁻ and F₂ bind by 1.03 eV in CCSD(T), but by 1.76 in r²SCAN and 1.24 in HSE06. So a crystal that holds it can seem more stable than it is, by about that difference for each ion. In our tests on three salts of Br₃⁻ and I₃⁻, which are measured from the solid halogens, r²SCAN and HSE06 differed by under 0.1 eV, against 0.6 to 0.7 for those of F₃⁻.", "The gap of a halide in r²SCAN is typically 25 to 35% too narrow, by our tests."], "caution": "Some of these results are doubtful; see the notes after them.", "structure": {"cell": {"a": 5.546, "b": 5.828, "c": 6.36, "alpha": 91.47, "beta": 97.33, "gamma": 112.06}, "sites": [["K", "2i", 0.207, 0.3014, 0.2379], ["F", "2i", 0.0297, 0.2631, 0.7996], ["F", "2i", 0.2182, 0.8423, 0.0702], ["F", "2i", 0.2852, 0.7399, 0.6183], ["F", "2i", 0.2871, 0.9915, 0.6182], ["F", "2i", 0.3057, 0.3739, 0.6547]], "relaxed_in": "r²SCAN", "starting_structure": "a calculated one from the Materials Project"}, "values": {"gap_slope_with_pressure_meV_per_GPa": -162, "gap_slope_with_log_volume_eV": 1.42, "least_direct_gap_slope_with_log_volume_eV": 1.59, "hydrostatic_bulk_modulus_GPa": 8.8}, "ground_state": {"method": "r²SCAN", "program": "dft", "energy_above_hull_meV_per_atom": 32, "band_gap_eV": 2.68, "magnetic_order": "none"}, "notes_on_the_results": {"notes": ["With 2% less and more volume (steps of 0.02 in ln V), and the shape and atoms relaxed, the pressure changes by +0.18 and −0.17 GPa, which is a bulk modulus of 8.8 GPa. Each 1% of volume changes a by 0.92%, b by 0.17% and c by 0.20%, and the angles too.", "The r²SCAN gap changes by −30 meV when squeezed and by +26 meV when stretched, so dE/d ln V is 1.42 eV and dE/dP is −162.1 meV per GPa.", "The least direct gap changes by −34 meV when squeezed and by +30 meV when stretched, so its dE/d ln V is 1.59 eV and its dE/dP is −180.8 meV per GPa.", "Its elastic constants didn't settle whether the structure is mechanically stable, and these results are for it with its symmetry kept.", "The remaining notes are on the crystal's structure and ground state.", "The crystal's relaxation began in space group I4_1/a with 12 atoms in the primitive cell, and didn't keep that symmetry."]}, "run_times": {"this_property": ["r²SCAN relaxation in a fixed cell, 11 runs (12 atoms, 216 k-points): from 42 s (4 steps) to 4.3 min (8 steps) on 4 vCPUs (Intel Xeon), summing to 24 min.", "r²SCAN single point with band energies, 3 runs (12 atoms, bands at 108 k-points): from 33 s (48 k-points) to 36 s (60 k-points) on 4 vCPUs (Intel Xeon), summing to 1.7 min.", "Together these used 1.7 vCPU-hours."]}}